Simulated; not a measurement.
{"material": "amorphous SiO₂/largely crystalline HfO₂ with an oxide layer of 50% Mg and 50% W, at 3.6×10¹⁴ cations/cm²", "family": "thinner and thicker dipole layers between amorphous silica and largely crystalline hafnia", "design": {"dopant": "Mg", "codopant": "W", "share": 50, "cations": 4}, "added_cations_1e14_per_cm2": {"Mg": 1.81, "W": 1.81}, "method": "Learned potentials made this structure. NEP89 quenched the two films, and PET-MAD relaxed them, and then, with every mass set to 25 u, melted the middle of the stack at 5000 K, held it at 3200 K for 4.5 ps, cooled it to 1400 K in 9 ps and then to 100 K, and relaxed it. r²SCAN at 500 eV (PAW, Γ point, dipole correction) then relaxed it for up to 12 steps, towards 0.12 eV/Å. Atoms tagged 0 stayed where the potentials put them, and those tagged 2 moved as one body. The undoped stacks' and crystalline oxides' values were calculated beforehand in the DFT code, with the same PAW files. A threshold shift is the vacuum step of a blank, which is the same stack with a layer of HfO₂, less this stack's. The blank's layer has as many cations as this one. What HSE06 adds to the blank is taken from a blank with eight. No cell was tested for whether bonds still join the silica to the hafnia.", "check_against_measurements": "At this dose the method failed its check. With La, Al and Y, mean shifts from the blank were 0.165 V off, where predicting no shift gives 0.166, though the three came out in the measured order. From the stack with no layer, which wasn't the check's zero, they were 0.05 V off. The measured values were interpolated or scaled from other doses, and the other elements and quantities are unchecked at this one. Measured with Mg alone, in other stacks: −0.2 V (Ritzenthaler et al., ICICDT 2015) and −0.5 V (Sato et al., VLSI Symposium 2008), both at unknown doses. No measured shift was compared for W.", "limits": "There is no silicon channel, gate metal or fixed charge, and the layer was put at the interface by hand. The potentials have no explicit long-range electrostatics. PET-MAD's energies favour large dipoles more than r²SCAN's do, so it probably exaggerates differences between layers. The slab's free faces can set its gap. The melt's height is fixed by an assumed volume for each oxide, which the added thickness mostly repeats.", "note": "This is one small glass. Its step scatters from glass to glass by 0.6 to 1.2 V, depending on the layer, so only the mean of many is a prediction. A state's shares are as the DFT code divides it among the atoms, and another division would give other shares.", "zero_of_the_shifts": "The blank only adds HfO₂ to HfO₂, which should shift nothing, yet its vacuum step lies 0.21 ± 0.05 V from that of the stack with no layer, for an unknown cause. So the zero of these shifts is unsure by about that much, and those from the blank were mostly more negative than the measured ones.", "threshold_shift_of_all_cells_V": {"mean": -0.209, "standard_error": 0.069, "cells": 128, "mean_from_the_stack_with_no_layer": 0.004}, "r2SCAN": {"vacuum_step_hafnia_less_silica_eV": -1.772, "slab_gap_eV": 3.233, "highest_filled_state_shares": {"Si": 0.04, "O": 0.94, "Hf": 0.0, "W": 0.0, "Mg": 0.01}, "lowest_empty_state_shares": {"Si": 0.01, "O": 0.38, "Hf": 0.05, "W": 0.56, "Mg": 0.0}, "threshold_shift_V": 0.54, "largest_force_left_eV_per_angstrom": 0.102, "dopants": {"Mg": {"effective_coordination_number": 3.46, "oxygen_bond_angstrom": 1.958, "share_of_its_oxygens_on_Si": 0.88, "share_of_its_oxygens_on_Hf": 0.5}, "W": {"effective_coordination_number": 4.25, "oxygen_bond_angstrom": 1.834, "share_of_its_oxygens_on_Si": 0.1, "share_of_its_oxygens_on_Hf": 0.8}}, "Si_O_Si_bridges": 42, "oxygens_on_one_Si": 12, "O_O_bonds": 0}, "structure_from_the_learned_potentials": {"cell_angstrom": [10.5, 10.5, 28.0], "elements": "Si Si O O Si O Si O Si Si O O O O O O Si O O Si O O Si O O O O O Si O O O O Si O O Si Si O O Si O Si Si O O Si Si O O O O O O Si O O O O O O O Si O O Si O Si Si O O Si O O O Hf Hf O Hf Hf O Hf Hf O O O O O O Hf O O O O O O O O O Hf Hf O O O Hf Hf O O O Hf O O O O Hf O Hf O O Hf Hf O Hf Hf Hf Hf O O O O O Hf O Hf O O O O O Hf O O O Hf O O O W Mg O O O O Mg W O", "tags": "101011110001111000100001101100000001100111100011101010011100011000010001112212221112122122111221222121121112122221211122121121211122221121211122111111111111", "positions_angstrom": [[2.002, 5.06, 12.974], [3.743, 7.962, 6.241], [9.952, 6.479, 9.985], [6.683, 7.696, 8.136], [10.075, 5.166, 10.936], [1.393, 8.026, 9.486], [6.059, 8.26, 11.301], [2.684, 5.604, 9.299], [7.82, 4.75, 7.294], [2.595, 2.684, 7.571], [5.491, 1.182, 6.408], [1.995, 3.502, 13.326], [5.264, 0.847, 16.953], [6.681, 1.105, 12.776], [6.32, 9.538, 10.228], [7.615, 5.301, 8.813], [2.109, 6.927, 8.551], [10.08, 1.79, 8.407], [5.934, 6.881, 10.427], [6.416, 6.373, 9.021], [4.412, 10.348, 8.37], [3.906, 3.559, 7.89], [4.159, 0.345, 6.833], [9.678, 0.047, 13.094], [7.326, 7.669, 12.226], [9.396, 4.462, 7.131], [4.805, 3.004, 12.639], [4.635, 0.85, 10.96], [6.806, 7.455, 6.524], [1.114, 6.364, 7.419], [6.284, 1.548, 8.904], [2.072, 2.208, 9.007], [2.573, 7.153, 5.389], [4.028, 4.717, 9.011], [5.128, 5.672, 8.358], [10.492, 3.749, 10.178], [10.261, 8.022, 9.604], [6.64, 1.864, 7.338], [7.368, 5.939, 6.269], [3.504, 5.405, 12.494], [9.405, 3.162, 15.901], [0.793, 5.473, 11.98], [0.077, 10.312, 11.707], [9.496, 8.738, 6.596], [3.752, 9.564, 5.941], [1.523, 3.654, 6.897], [5.178, 1.44, 12.471], [0.517, 2.267, 9.645], [4.603, 4.213, 10.426], [0.493, 5.216, 5.201], [8.648, 5.203, 11.712], [6.892, 3.44, 7.061], [8.442, 2.938, 18.507], [9.544, 8.254, 8.158], [1.056, 6.641, 5.827], [1.808, 4.498, 16.612], [9.925, 9.195, 10.685], [0.372, 1.185, 10.86], [3.296, 7.754, 7.806], [2.926, 1.389, 6.68], [8.011, 1.134, 6.941], [1.427, 9.744, 12.433], [4.788, 4.496, 12.022], [10.473, 7.84, 5.644], [5.292, 7.533, 5.909], [9.605, 1.288, 6.913], [10.063, 10.273, 6.531], [5.45, 0.292, 9.611], [0.107, 3.94, 6.193], [7.954, 8.522, 6.054], [10.096, 2.412, 5.805], [7.538, 6.059, 12.609], [0.387, 6.827, 16.595], [3.332, 2.691, 18.642], [1.919, 4.013, 20.982], [8.638, 0.512, 22.364], [7.888, 4.841, 18.258], [4.637, 7.518, 20.788], [3.392, 0.514, 22.373], [6.052, 2.264, 21.263], [3.449, 5.389, 18.687], [3.577, 0.572, 15.42], [0.621, 0.509, 17.917], [9.889, 4.017, 20.778], [0.829, 2.252, 19.113], [9.888, 0.515, 20.781], [4.688, 2.268, 22.74], [2.564, 0.331, 17.526], [4.637, 0.518, 20.786], [0.805, 5.764, 21.263], [8.113, 5.963, 14.113], [1.553, 5.902, 14.366], [6.019, 5.72, 19.139], [9.886, 7.516, 20.778], [1.918, 7.516, 20.983], [2.653, 7.611, 17.688], [9.936, 2.267, 22.738], [7.496, 9.265, 22.787], [7.495, 5.76, 22.792], [0.46, 9.563, 14.511], [6.052, 9.264, 21.265], [1.677, 0.866, 14.858], [6.323, 3.878, 17.296], [2.245, 2.265, 22.799], [10.436, 7.386, 18.515], [4.503, 7.279, 18.584], [0.765, 5.701, 19.164], [2.246, 9.265, 22.798], [8.967, 4.646, 16.535], [3.39, 7.515, 22.375], [7.167, 0.514, 20.972], [4.638, 4.022, 20.788], [1.917, 0.515, 20.985], [4.854, 9.3, 18.843], [0.805, 2.264, 21.267], [5.786, 2.117, 19.165], [4.852, 3.995, 18.668], [2.224, 8.482, 15.078], [9.937, 9.261, 22.738], [8.641, 7.511, 22.364], [1.72, 4.009, 18.501], [7.494, 2.262, 22.786], [4.169, 0.743, 18.719], [9.897, 5.983, 14.92], [0.804, 9.264, 21.266], [7.149, 1.867, 17.527], [7.168, 4.015, 20.973], [0.136, 2.35, 16.629], [7.366, 10.378, 17.871], [10.167, 3.8, 14.605], [7.164, 7.512, 20.98], [3.39, 4.014, 22.374], [9.936, 5.762, 22.735], [8.64, 4.012, 22.362], [0.522, 9.299, 19.045], [8.172, 2.095, 15.698], [4.687, 5.765, 22.75], [7.24, 9.629, 15.311], [2.244, 5.765, 22.794], [1.694, 2.94, 15.178], [8.663, 6.668, 18.375], [4.604, 9.31, 15.858], [4.689, 9.267, 22.744], [6.05, 5.762, 21.271], [10.091, 7.84, 14.27], [6.111, 7.673, 17.306], [3.55, 2.489, 15.694], [2.358, 6.918, 15.972], [3.356, 9.794, 12.173], [6.139, 5.238, 12.487], [4.143, 0.605, 13.469], [4.721, 8.54, 12.072], [10.352, 10.045, 16.36], [7.95, 0.534, 14.009], [6.204, 9.398, 16.715], [3.95, 6.29, 15.832]]}, "structure_after_r2SCAN": {"cell_angstrom": [10.5, 10.5, 28.0], "elements": "Si Si O O Si O Si O Si Si O O O O O O Si O O Si O O Si O O O O O Si O O O O Si O O Si Si O O Si O Si Si O O Si Si O O O O O O Si O O O O O O O Si O O Si O Si Si O O Si O O O Hf Hf O Hf Hf O Hf Hf O O O O O O Hf O O O O O O O O O Hf Hf O O O Hf Hf O O O Hf O O O O Hf O Hf O O Hf Hf O Hf Hf Hf Hf O O O O O Hf O Hf O O O O O Hf O O O Hf O O O W Mg O O O O Mg W O", "tags": "101011110001111000100001101100000001100111100011101010011100011000010001112212221112122122111221222121121112122221211122121121211122221121211122111111111111", "positions_angstrom": [[2.126, 5.022, 12.819], [3.743, 7.962, 6.241], [9.917, 6.478, 9.957], [6.683, 7.696, 8.136], [10.151, 5.189, 10.91], [1.386, 8.011, 9.498], [6.067, 8.253, 11.289], [2.688, 5.602, 9.298], [7.82, 4.75, 7.294], [2.595, 2.684, 7.571], [5.491, 1.182, 6.408], [2.064, 3.452, 13.098], [5.328, 0.685, 16.682], [6.69, 1.05, 12.582], [6.332, 9.528, 10.208], [7.615, 5.301, 8.813], [2.109, 6.927, 8.551], [10.08, 1.79, 8.407], [5.936, 6.87, 10.428], [6.416, 6.373, 9.021], [4.412, 10.348, 8.37], [3.906, 3.559, 7.89], [4.159, 0.345, 6.833], [9.675, 0.009, 12.973], [7.334, 7.663, 12.22], [9.396, 4.462, 7.131], [4.857, 2.963, 12.601], [4.592, 0.837, 10.873], [6.806, 7.455, 6.524], [1.114, 6.364, 7.419], [6.284, 1.548, 8.904], [2.072, 2.208, 9.007], [2.573, 7.153, 5.389], [4.028, 4.717, 9.011], [5.128, 5.672, 8.358], [10.472, 3.76, 10.146], [10.253, 8.012, 9.584], [6.64, 1.864, 7.338], [7.368, 5.939, 6.269], [3.649, 5.394, 12.462], [9.44, 3.021, 15.591], [0.985, 5.502, 11.786], [0.067, 10.31, 11.586], [9.496, 8.738, 6.596], [3.752, 9.564, 5.941], [1.523, 3.654, 6.897], [5.181, 1.4, 12.364], [0.519, 2.292, 9.623], [4.645, 4.17, 10.392], [0.493, 5.216, 5.201], [8.838, 5.27, 11.87], [6.892, 3.44, 7.061], [8.494, 2.748, 18.25], [9.544, 8.254, 8.158], [1.056, 6.641, 5.827], [1.77, 4.187, 16.36], [9.863, 9.216, 10.599], [0.368, 1.214, 10.83], [3.296, 7.754, 7.806], [2.926, 1.389, 6.68], [8.011, 1.134, 6.941], [1.42, 9.697, 12.245], [4.892, 4.448, 11.975], [10.473, 7.84, 5.644], [5.292, 7.533, 5.909], [9.605, 1.288, 6.913], [10.063, 10.273, 6.531], [5.467, 0.276, 9.58], [0.107, 3.94, 6.193], [7.954, 8.522, 6.054], [10.096, 2.412, 5.805], [7.59, 6.077, 12.64], [0.529, 6.72, 16.333], [3.407, 2.566, 18.375], [1.977, 3.904, 20.666], [8.697, 0.403, 22.048], [7.98, 4.678, 18.017], [4.695, 7.408, 20.473], [3.45, 0.405, 22.058], [6.111, 2.154, 20.947], [3.53, 5.287, 18.318], [3.553, 0.339, 15.219], [0.638, 0.385, 17.656], [9.948, 3.907, 20.462], [0.882, 2.15, 18.795], [9.947, 0.406, 20.466], [4.746, 2.158, 22.424], [2.593, 0.174, 17.302], [4.696, 0.408, 20.47], [0.864, 5.655, 20.948], [8.068, 5.996, 14.184], [1.643, 5.839, 14.2], [6.092, 5.592, 18.843], [9.945, 7.406, 20.463], [1.976, 7.407, 20.668], [2.781, 7.582, 17.384], [9.994, 2.157, 22.422], [7.554, 9.156, 22.472], [7.554, 5.651, 22.477], [0.438, 9.447, 14.288], [6.111, 9.155, 20.95], [1.67, 0.695, 14.613], [6.428, 3.759, 17.015], [2.304, 2.155, 22.483], [10.481, 7.285, 18.226], [4.615, 7.174, 18.271], [0.84, 5.615, 18.86], [2.305, 9.156, 22.482], [9.09, 4.47, 16.336], [3.449, 7.405, 22.06], [7.226, 0.405, 20.656], [4.696, 3.912, 20.472], [1.976, 0.405, 20.67], [4.993, 9.181, 18.564], [0.863, 2.154, 20.951], [5.849, 2.006, 18.859], [4.915, 3.881, 18.343], [2.352, 8.56, 14.77], [9.995, 9.151, 22.422], [8.7, 7.401, 22.049], [1.8, 3.901, 18.24], [7.553, 2.152, 22.471], [4.233, 0.626, 18.424], [9.952, 5.859, 14.719], [0.862, 9.154, 20.951], [7.206, 1.734, 17.234], [7.226, 3.905, 20.657], [0.097, 2.084, 16.256], [7.457, 10.256, 17.593], [10.185, 3.709, 14.312], [7.223, 7.403, 20.664], [3.449, 3.905, 22.059], [9.995, 5.652, 22.419], [8.699, 3.902, 22.047], [0.588, 9.179, 18.787], [8.159, 2.009, 15.376], [4.746, 5.656, 22.434], [7.308, 9.52, 15.032], [2.303, 5.656, 22.479], [1.728, 2.744, 14.901], [8.733, 6.521, 18.078], [4.684, 9.136, 15.628], [4.748, 9.157, 22.428], [6.109, 5.652, 20.955], [10.207, 7.672, 13.973], [6.228, 7.53, 17.023], [3.548, 2.267, 15.48], [2.451, 6.981, 15.651], [3.348, 9.785, 11.979], [6.277, 5.148, 12.403], [4.165, 0.524, 13.321], [4.714, 8.527, 12.032], [10.376, 9.802, 16.17], [7.959, 0.527, 13.824], [6.297, 9.264, 16.448], [3.992, 6.26, 15.462]]}, "run_times": ["melt and quench of 2 cells with the learned potential PET-MAD, 64 runs (156 atoms): 2,168 to 6,032 s each on 4 vCPUs (AMD EPYC, Intel Xeon).", "r²SCAN relaxation, 128 runs (156 atoms): 76 to 901 s each on 16 vCPUs (AMD EPYC, Intel Xeon).", "HSE06 single point, 4 runs (156 atoms): 387 to 695 s each on 16 vCPUs (AMD EPYC)."]}